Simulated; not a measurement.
{"formula": "IrO2", "space_group": "P4_2/mnm", "property": "an error bar on a formation energy", "method": {"name": "BEEF-vdW's ensemble, starting from the crystal as relaxed in r²SCAN", "program": "VASP 6.6.1", "settings": {"compare": "elements"}, "run_in": "BEEF-vdW", "as_run": ["Energies in BEEF-vdW, by VASP. Each spread is one standard deviation over its ensemble of functionals, with the structures and densities held.", "The crystal was relaxed again in BEEF-vdW, without spin, as its ground state had no moments, and its volume grew by 3.9%."], "by_quantity": ["formation energy: BEEF-vdW, with its ensemble's spread"], "in_general": "The crystal, its elements and competing phases are relaxed in BEEF-vdW, which has an ensemble of variants (Wellendorff et al., 2012). All variants are GGAs with the same dispersion, so their spread misses shared errors. Of our 124 nonmagnetic compounds, 65% had a measured enthalpy within one spread. BEEF-vdW's formation enthalpies averaged 0.18 eV per atom too shallow for insulators, 0.12 for carbides, nitrides and borides, and about right for intermetallics. VASP gives the energies, their parts, forces and stresses, and ASE makes the ensemble's members from the parts. Our own scripts step the structures to their minima, take differences between phases, and work out the members' spread and shares."}, "notes": ["Energies in BEEF-vdW, by VASP. Each spread is one standard deviation over its ensemble of functionals, with the structures and densities held.", "It wasn't set against any competing phase."], "values": {"formation_energy_in_BEEF-vdW_in_eV_per_atom": -0.766, "spread_of_the_formation_energy_over_BEEF-vdW's_ensemble_in_eV_per_atom": 0.296}, "structure": {"cell": {"a": 4.487, "c": 3.162}, "sites": [["Ir", "2a", 0, 0, 0], ["O", "4f", 0.3087, 0.3087, 0]], "relaxed_in": "r²SCAN", "starting_structure": "a measured one from the Crystallography Open Database"}, "notes_on_the_results": {"notes": ["The crystal was relaxed again in BEEF-vdW, without spin, as its ground state had no moments, and its volume grew by 3.9%.", "Formation energy: −0.766 eV per atom, with a spread of 0.296, from fcc Ir (space group Fm-3m) and O₂ molecules."], "on_the_method": {"uncertainty_of_the_calculation": {"formation energy": "0.3 eV per atom"}}}, "run_times": {"this_calculation": ["VASP, BEEF-vdW single point, 2 runs (6 atoms): 17 s (72 k-points, light settings) and 54 s (648 k-points) on 16 vCPUs (AMD EPYC).", "The learned potential PET-OMat, finite-difference Hessian to precondition DFT's relaxation (6 atoms): 10 s on 4 vCPUs (AMD EPYC).", "VASP, BEEF-vdW relaxation (6 atoms, 300 k-points, 4 steps): 1.7 min on 16 vCPUs (AMD EPYC).", "VASP, BEEF-vdW single point with its error ensemble, 3 runs: from 21 s (1 atom, 19×19×19 k-mesh) to 4.4 min (2 atoms, 1 k-point, spin-polarised) on 16 vCPUs (AMD EPYC), summing to 5.5 min.", "Together these used 2.2 vCPU-hours."]}}